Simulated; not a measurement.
{"material": "amorphous Ta₀.₈Hf₀.₂O₂.₄ on GaN", "family": "amorphous insulators on GaN and silicon carbide", "design": {"channel": "GaN", "host": "Ta", "guest": "Hf", "share": 0.2, "nitrogen": 0}, "what": "one periodic stack of amorphous Ta₀.₈Hf₀.₂O₂.₄ and GaN(0001), with two interfaces", "formula": "Ga120Hf6Ta24H18N120O81", "method": "Quenched from the melt with the learned potential PET-MAD, and partly relaxed in r²SCAN with the channel's inner planes held. The barriers use this stack's line-up, HSE06 edges for the channel, and dielectric-dependent PBE0 edges for the vibrating glass. The channel is two mirrored halves, whose backs are capped with hydrogen and face each other across a gap.", "check_against_measurements": {"summary": "Barriers for holes were compared with 18 photoemission values from three groups, mostly of simple oxides on GaN. A change of insulator within one group's values was 0.63 eV off, against 1.03 eV for predicting no change, but among the metal oxides alone it was hardly better than predicting no change. Barriers for electrons failed the same check (1.6 eV off, no better than no change), and oxynitrides, the interface's own dipole and the other properties are unchecked.", "properties": {"barrier for holes": {"bar": "missed, with an error in a change of 0.63 eV, where 0.5 was allowed and predicting no change gives 1.03", "least_change_taken_as_resolved": "0.65 eV"}}, "failed": {"barrier for electrons": "an error in a change of 1.63 eV, against a bar of 0.50 and 1.60 for predicting no change"}}, "known_limit": "Against 12 measured cases on GaN and SiC, ten of this method's conduction edges were within about 0.8 eV, as often high as low. MgO's was about 3 eV too low, and that of an oxide of Al and Ti 1.5 eV too high. So a change in the barrier for electrons between insulators was no better than predicting none.", "caveats": ["By our own rule, a cell is partly crystallised if its cations' strongest Bragg peak is over half a perfect crystal's. Glassy ones have 0.15 to 0.4 of it, and some lie between.", "The hybrid's gaps of these glasses can miss those of real films by about 2 eV either way. Silica's is 9.9 eV against a measured 8.9 (Afanas'ev and Stesmans, 2000), and MgO's barriers on GaN are 2.3 eV for holes and 0.1 for electrons, against a measured 1.2 and 2.8 (Supardan and colleagues, 2019)."], "against_photoemission": "This very pair wasn't compared. In the check's Ta₂O₅ on GaN, the insulator's conduction edge over the channel's valence edge is 0.78 eV above one group's measured value, and the barrier for holes is 0.44 eV above one group's measured value. This design may miss by another amount.", "quench_ps": 13.8, "partly_crystallised": false, "strongest_bragg_peak_of_the_cations": 0.23, "barriers_ev": {"electrons": 1.116, "holes": 1.484}, "r2scan_gap_at_one_k_point_ev": 2.284, "largest_force_left_ev_angstrom": 0.065, "structure_from_learned_potential": {"lattice_angstrom": [[9.567, 5.524, 0.0], [-9.567, 5.524, 0.0], [0.0, 0.0, 46.896]], "sites_fractional": [["Ga", 0.0043, 0.5022, 0.5968], ["Ga", 0.1653, 0.8372, 0.5945], ["Ga", 0.9949, 0.0018, 0.5975], ["Ga", 0.1866, 0.3404, 0.5981], ["Ga", 0.3352, 0.6776, 0.5963], ["Ga", 0.3314, 0.1846, 0.6044], ["Ga", 0.4793, 0.4871, 0.5987], ["Ga", 0.6631, 0.835, 0.5987], ["Ga", 0.4977, 0.0068, 0.5976], ["Ga", 0.6736, 0.3426, 0.5984], ["Ga", 0.8326, 0.6645, 0.5994], ["Ga", 0.8352, 0.171, 0.5981], ["N", 0.1665, 0.67, 0.5833], ["N", 0.3331, 0.009, 0.5852], ["N", 0.1628, 0.1628, 0.5848], ["N", 0.3338, 0.5149, 0.5822], ["N", 0.5033, 0.8433, 0.5839], ["N", 0.5041, 0.3336, 0.5855], ["N", 0.6593, 0.6621, 0.5881], ["N", 0.828, 0.0004, 0.5843], ["N", 0.6688, 0.1723, 0.5852], ["N", 0.8376, 0.5035, 0.5836], ["N", 0.9936, 0.8341, 0.5848], ["N", 0.0087, 0.3339, 0.5861], ["Ga", 0.1669, 0.6666, 0.5421], ["Ga", 0.3343, 0.003, 0.5437], ["Ga", 0.1673, 0.1658, 0.5435], ["Ga", 0.3334, 0.5017, 0.5419], ["Ga", 0.5008, 0.8349, 0.5427], ["Ga", 0.4997, 0.3319, 0.5438], ["Ga", 0.6652, 0.6655, 0.5443], ["Ga", 0.8325, 0.0, 0.5429], ["Ga", 0.6668, 0.1675, 0.5432], ["Ga", 0.8334, 0.5002, 0.5427], ["Ga", 0.9983, 0.8333, 0.5429], ["Ga", 0.0018, 0.333, 0.5435], ["N", 0.0, 0.5, 0.5293], ["N", 0.1667, 0.8333, 0.5293], ["N", 0.0, 0.0, 0.5293], ["N", 0.1667, 0.3333, 0.5293], ["N", 0.3333, 0.6667, 0.5293], ["N", 0.3333, 0.1667, 0.5293], ["N", 0.5, 0.5, 0.5293], ["N", 0.6667, 0.8333, 0.5293], ["N", 0.5, 0.0, 0.5293], ["N", 0.6667, 0.3333, 0.5293], ["N", 0.8333, 0.6667, 0.5293], ["N", 0.8333, 0.1667, 0.5293], ["Ga", 0.0, 0.5, 0.4875], ["Ga", 0.1667, 0.8333, 0.4875], ["Ga", 0.0, 0.0, 0.4875], ["Ga", 0.1667, 0.3333, 0.4875], ["Ga", 0.3333, 0.6667, 0.4875], ["Ga", 0.3333, 0.1667, 0.4875], ["Ga", 0.5, 0.5, 0.4875], ["Ga", 0.6667, 0.8333, 0.4875], ["Ga", 0.5, 0.0, 0.4875], ["Ga", 0.6667, 0.3333, 0.4875], ["Ga", 0.8333, 0.6667, 0.4875], ["Ga", 0.8333, 0.1667, 0.4875], ["N", 0.1667, 0.6667, 0.4739], ["N", 0.3333, 1.0, 0.4739], ["N", 0.1667, 0.1667, 0.4739], ["N", 0.3333, 0.5, 0.4739], ["N", 0.5, 0.8333, 0.4739], ["N", 0.5, 0.3333, 0.4739], ["N", 0.6667, 0.6667, 0.4739], ["N", 0.8333, 1.0, 0.4739], ["N", 0.6667, 0.1667, 0.4739], ["N", 0.8333, 0.5, 0.4739], ["N", 0.0, 0.8333, 0.4739], ["N", 1.0, 0.3333, 0.4739], ["Ga", 0.1667, 0.6667, 0.4322], ["Ga", 0.3333, 1.0, 0.4322], ["Ga", 0.1667, 0.1667, 0.4322], ["Ga", 0.3333, 0.5, 0.4322], ["Ga", 0.5, 0.8333, 0.4322], ["Ga", 0.5, 0.3333, 0.4322], ["Ga", 0.6667, 0.6667, 0.4322], ["Ga", 0.8333, 1.0, 0.4322], ["Ga", 0.6667, 0.1667, 0.4322], ["Ga", 0.8333, 0.5, 0.4322], ["Ga", 0.0, 0.8333, 0.4322], ["Ga", 1.0, 0.3333, 0.4322], ["N", 0.0, 0.5, 0.4185], ["N", 0.1667, 0.8333, 0.4185], ["N", 0.0, 0.0, 0.4185], ["N", 0.1667, 0.3333, 0.4185], ["N", 0.3333, 0.6667, 0.4185], ["N", 0.3333, 0.1667, 0.4185], ["N", 0.5, 0.5, 0.4185], ["N", 0.6667, 0.8333, 0.4185], ["N", 0.5, 0.0, 0.4185], ["N", 0.6667, 0.3333, 0.4185], ["N", 0.8333, 0.6667, 0.4185], ["N", 0.8333, 0.1667, 0.4185], ["Ga", 0.0, 0.5, 0.3768], ["Ga", 0.1667, 0.8333, 0.3768], ["Ga", 0.0, 0.0, 0.3768], ["Ga", 0.1667, 0.3333, 0.3768], ["Ga", 0.3333, 0.6667, 0.3768], ["Ga", 0.3333, 0.1667, 0.3768], ["Ga", 0.5, 0.5, 0.3768], ["Ga", 0.6667, 0.8333, 0.3768], ["Ga", 0.5, 0.0, 0.3768], ["Ga", 0.6667, 0.3333, 0.3768], ["Ga", 0.8333, 0.6667, 0.3768], ["Ga", 0.8333, 0.1667, 0.3768], ["N", 0.1667, 0.6667, 0.3631], ["N", 0.3333, 1.0, 0.3631], ["N", 0.1667, 0.1667, 0.3631], ["N", 0.3333, 0.5, 0.3631], ["N", 0.5, 0.8333, 0.3631], ["N", 0.5, 0.3333, 0.3631], ["N", 0.6667, 0.6667, 0.3631], ["N", 0.8333, 1.0, 0.3631], ["N", 0.6667, 0.1667, 0.3631], ["N", 0.8333, 0.5, 0.3631], ["N", 0.0, 0.8333, 0.3631], ["N", 1.0, 0.3333, 0.3631], ["H", 0.3333, 1.0, 0.3414], ["H", 0.1667, 0.1667, 0.3414], ["H", 0.3333, 0.5, 0.3414], ["H", 0.5, 0.8333, 0.3414], ["H", 0.6667, 0.6667, 0.3414], ["H", 0.6667, 0.1667, 0.3414], ["H", 0.8333, 0.5, 0.3414], ["H", 0.0, 0.8333, 0.3414], ["H", 1.0, 0.3333, 0.3414], ["Ga", 0.0036, 0.5056, 0.9995], ["Ga", 0.1619, 0.8342, 0.0034], ["Ga", 0.9988, 0.0045, 0.0005], ["Ga", 0.1727, 0.3383, 0.998], ["Ga", 0.3254, 0.6645, 0.0019], ["Ga", 0.3295, 0.1624, 0.0016], ["Ga", 0.4981, 0.5031, 0.0005], ["Ga", 0.6654, 0.8337, 1.0], ["Ga", 0.4929, 0.997, 0.9999], ["Ga", 0.6628, 0.3314, 0.0024], ["Ga", 0.8301, 0.6693, 0.0006], ["Ga", 0.8306, 0.1638, 0.9975], ["N", 0.1611, 0.6683, 0.0159], ["N", 0.3311, 0.9995, 0.0157], ["N", 0.1666, 0.1706, 0.0141], ["N", 0.3319, 0.501, 0.0145], ["N", 0.4961, 0.8313, 0.0129], ["N", 0.496, 0.3334, 0.0134], ["N", 0.6646, 0.6679, 0.014], ["N", 0.8309, 0.0012, 0.0139], ["N", 0.6638, 0.1635, 0.0128], ["N", 0.8329, 0.5011, 0.0137], ["N", 0.9939, 0.8358, 0.0141], ["N", 0.0003, 0.3341, 0.0107], ["Ga", 0.1656, 0.6664, 0.0565], ["Ga", 0.3337, 0.0002, 0.0563], ["Ga", 0.1667, 0.1676, 0.0553], ["Ga", 0.3327, 0.4993, 0.0555], ["Ga", 0.4997, 0.8331, 0.055], ["Ga", 0.4991, 0.3334, 0.0554], ["Ga", 0.6665, 0.6671, 0.0554], ["Ga", 0.8332, 0.0005, 0.0551], ["Ga", 0.6667, 0.1655, 0.0549], ["Ga", 0.8343, 0.5008, 0.0553], ["Ga", 0.9988, 0.8339, 0.0557], ["Ga", 0.0003, 0.3331, 0.054], ["N", 0.0, 0.5, 0.069], ["N", 0.1667, 0.8333, 0.069], ["N", 0.0, 0.0, 0.069], ["N", 0.1667, 0.3333, 0.069], ["N", 0.3333, 0.6667, 0.069], ["N", 0.3333, 0.1667, 0.069], ["N", 0.5, 0.5, 0.069], ["N", 0.6667, 0.8333, 0.069], ["N", 0.5, 0.0, 0.069], ["N", 0.6667, 0.3333, 0.069], ["N", 0.8333, 0.6667, 0.069], ["N", 0.8333, 0.1667, 0.069], ["Ga", 0.0, 0.5, 0.1108], ["Ga", 0.1667, 0.8333, 0.1108], ["Ga", 0.0, 0.0, 0.1108], ["Ga", 0.1667, 0.3333, 0.1108], ["Ga", 0.3333, 0.6667, 0.1108], ["Ga", 0.3333, 0.1667, 0.1108], ["Ga", 0.5, 0.5, 0.1108], ["Ga", 0.6667, 0.8333, 0.1108], ["Ga", 0.5, 0.0, 0.1108], ["Ga", 0.6667, 0.3333, 0.1108], ["Ga", 0.8333, 0.6667, 0.1108], ["Ga", 0.8333, 0.1667, 0.1108], ["N", 0.1667, 0.6667, 0.1244], ["N", 0.3333, 1.0, 0.1244], ["N", 0.1667, 0.1667, 0.1244], ["N", 0.3333, 0.5, 0.1244], ["N", 0.5, 0.8333, 0.1244], ["N", 0.5, 0.3333, 0.1244], ["N", 0.6667, 0.6667, 0.1244], ["N", 0.8333, 1.0, 0.1244], ["N", 0.6667, 0.1667, 0.1244], ["N", 0.8333, 0.5, 0.1244], ["N", 0.0, 0.8333, 0.1244], ["N", 1.0, 0.3333, 0.1244], ["Ga", 0.1667, 0.6667, 0.1661], ["Ga", 0.3333, 1.0, 0.1661], ["Ga", 0.1667, 0.1667, 0.1661], ["Ga", 0.3333, 0.5, 0.1661], ["Ga", 0.5, 0.8333, 0.1661], ["Ga", 0.5, 0.3333, 0.1661], ["Ga", 0.6667, 0.6667, 0.1661], ["Ga", 0.8333, 1.0, 0.1661], ["Ga", 0.6667, 0.1667, 0.1661], ["Ga", 0.8333, 0.5, 0.1661], ["Ga", 0.0, 0.8333, 0.1661], ["Ga", 1.0, 0.3333, 0.1661], ["N", 0.0, 0.5, 0.1798], ["N", 0.1667, 0.8333, 0.1798], ["N", 0.0, 0.0, 0.1798], ["N", 0.1667, 0.3333, 0.1798], ["N", 0.3333, 0.6667, 0.1798], ["N", 0.3333, 0.1667, 0.1798], ["N", 0.5, 0.5, 0.1798], ["N", 0.6667, 0.8333, 0.1798], ["N", 0.5, 0.0, 0.1798], ["N", 0.6667, 0.3333, 0.1798], ["N", 0.8333, 0.6667, 0.1798], ["N", 0.8333, 0.1667, 0.1798], ["Ga", 0.0, 0.5, 0.2215], ["Ga", 0.1667, 0.8333, 0.2215], ["Ga", 0.0, 0.0, 0.2215], ["Ga", 0.1667, 0.3333, 0.2215], ["Ga", 0.3333, 0.6667, 0.2215], ["Ga", 0.3333, 0.1667, 0.2215], ["Ga", 0.5, 0.5, 0.2215], ["Ga", 0.6667, 0.8333, 0.2215], ["Ga", 0.5, 0.0, 0.2215], ["Ga", 0.6667, 0.3333, 0.2215], ["Ga", 0.8333, 0.6667, 0.2215], ["Ga", 0.8333, 0.1667, 0.2215], ["N", 0.1667, 0.6667, 0.2352], ["N", 0.3333, 1.0, 0.2352], ["N", 0.1667, 0.1667, 0.2352], ["N", 0.3333, 0.5, 0.2352], ["N", 0.5, 0.8333, 0.2352], ["N", 0.5, 0.3333, 0.2352], ["N", 0.6667, 0.6667, 0.2352], ["N", 0.8333, 1.0, 0.2352], ["N", 0.6667, 0.1667, 0.2352], ["N", 0.8333, 0.5, 0.2352], ["N", 0.0, 0.8333, 0.2352], ["N", 1.0, 0.3333, 0.2352], ["H", 0.3333, 1.0, 0.2569], ["H", 0.1667, 0.1667, 0.2569], ["H", 0.3333, 0.5, 0.2569], ["H", 0.5, 0.8333, 0.2569], ["H", 0.6667, 0.6667, 0.2569], ["H", 0.6667, 0.1667, 0.2569], ["H", 0.8333, 0.5, 0.2569], ["H", 0.0, 0.8333, 0.2569], ["H", 1.0, 0.3333, 0.2569], ["O", 0.7356, 0.8843, 0.8245], ["Ta", 0.3063, 0.4729, 0.8495], ["O", 0.5585, 0.191, 0.6978], ["O", 0.9162, 0.5, 0.8518], ["O", 0.56, 0.3357, 0.8055], ["O", 0.8455, 0.7015, 0.8072], ["O", 0.9699, 0.0585, 0.8517], ["O", 0.9975, 0.493, 0.6357], ["O", 0.3259, 0.8183, 0.7961], ["O", 0.7134, 0.1047, 0.8139], ["O", 0.4553, 0.3146, 0.858], ["Ta", 0.1543, 0.7377, 0.7761], ["O", 0.0895, 0.9112, 0.6834], ["O", 0.5712, 0.92, 0.9152], ["O", 0.332, 0.3573, 0.6234], ["Ta", 0.7705, 0.6157, 0.7667], ["O", 0.8489, 0.6413, 0.6379], ["O", 0.0389, 0.9524, 0.7339], ["O", 0.7005, 0.3574, 0.6383], ["Ta", 0.6403, 0.2157, 0.7979], ["O", 0.1712, 0.0062, 0.9156], ["O", 0.6612, 0.0119, 0.6803], ["O", 0.2267, 0.7411, 0.7381], ["Ta", 0.2896, 0.9552, 0.9404], ["O", 0.661, 0.8623, 0.6393], ["O", 0.8213, 0.3845, 0.8015], ["Hf", 0.7055, 0.3015, 0.7257], ["Ta", 0.9159, 0.8158, 0.7066], ["O", 0.7862, 0.7418, 0.7395], ["O", 0.8142, 0.1381, 0.9585], ["Ta", 0.2403, 0.9438, 0.6611], ["O", 0.0978, 0.7427, 0.8228], ["Ta", 0.5673, 0.0493, 0.8886], ["Ta", 0.9994, 0.4194, 0.8155], ["O", 0.1744, 0.4767, 0.7135], ["Ta", 0.75, 0.985, 0.9329], ["O", 0.4417, 0.9755, 0.9621], ["O", 0.4543, 0.0881, 0.814], ["O", 0.0151, 0.0442, 0.962], ["Ta", 0.3731, 0.2227, 0.8212], ["O", 0.1501, 0.8331, 0.9646], ["Ta", 0.2401, 0.67, 0.703], ["O", 0.6691, 0.3457, 0.9627], ["Ta", 0.663, 0.6945, 0.8236], ["O", 0.688, 0.4485, 0.746], ["O", 0.6112, 0.6136, 0.787], ["Ta", 0.8804, 0.0916, 0.8215], ["O", 0.1656, 0.5136, 0.8418], ["O", 0.3726, 0.2903, 0.9208], ["O", 0.2816, 0.1847, 0.7839], ["Hf", 0.3042, 0.9075, 0.8311], ["O", 0.8148, 0.8796, 0.6873], ["O", 0.9618, 0.0155, 0.6363], ["O", 0.7302, 0.6277, 0.8535], ["O", 0.8164, 0.3603, 0.686], ["Ta", 0.922, 0.6704, 0.8432], ["Hf", 0.0145, 0.9863, 0.8863], ["O", 0.3021, 0.4268, 0.8865], ["O", 0.8447, 0.92, 0.9092], ["Ta", 0.8922, 0.5301, 0.6611], ["O", 0.2987, 0.1183, 0.9629], ["O", 0.6508, 0.2349, 0.8708], ["O", 0.9678, 0.1737, 0.6881], ["O", 0.8111, 0.1619, 0.6383], ["O", 0.4809, 0.627, 0.8399], ["O", 0.3139, 0.1113, 0.642], ["Ta", 0.8111, 0.4961, 0.9448], ["O", 0.1574, 0.8151, 0.6335], ["O", 0.1508, 0.9117, 0.7792], ["O", 0.2693, 0.325, 0.826], ["Ta", 0.1908, 0.6074, 0.9293], ["O", 0.8139, 0.6497, 0.9606], ["O", 0.0854, 0.629, 0.6821], ["O", 0.3566, 0.617, 0.9191], ["O", 0.4635, 0.1093, 0.91], ["Hf", 0.5416, 0.3235, 0.8936], ["O", 0.769, 0.4343, 0.9064], ["O", 0.2374, 0.6065, 0.9673], ["O", 0.6185, 0.1742, 0.7599], ["Hf", 0.8731, 0.3388, 0.8826], ["O", 0.4984, 0.0093, 0.639], ["Ta", 0.1678, 0.1654, 0.9391], ["O", 0.5822, 0.5211, 0.9064], ["O", 0.2122, 0.3373, 0.9584], ["O", 0.4258, 0.7083, 0.6916], ["O", 0.1048, 0.5475, 0.7868], ["O", 0.9563, 0.6517, 0.7638], ["Ta", 0.4955, 0.8431, 0.6611], ["O", 0.3411, 0.8714, 0.6828], ["O", 0.9984, 0.8027, 0.8715], ["O", 0.9969, 0.2657, 0.799], ["Ta", 0.422, 0.4837, 0.9253], ["O", 0.6805, 0.8506, 0.9612], ["O", 0.2376, 0.7859, 0.9169], ["Ta", 0.8394, 0.0283, 0.6612], ["O", 0.3724, 0.7156, 0.635], ["O", 0.9194, 0.2649, 0.848], ["Hf", 0.6534, 0.1878, 0.6624], ["O", 0.0767, 0.1729, 0.9068], ["O", 0.0449, 0.4653, 0.9066], ["Ta", 0.1068, 0.053, 0.7685], ["O", 0.4929, 0.5246, 0.962], ["O", 0.4418, 0.926, 0.8616], ["O", 0.9612, 0.0225, 0.7924], ["O", 0.7748, 0.1413, 0.9001], ["O", 0.8824, 0.2893, 0.7365], ["O", 0.8665, 0.636, 0.6946], ["Ta", 0.0325, 0.2891, 0.7204], ["O", 0.1012, 0.2105, 0.745], ["O", 0.2447, 0.0493, 0.8406], ["O", 0.9787, 0.5146, 0.9587]]}, "structure_after_r2scan": {"lattice_angstrom": [[9.567, 5.524, 0.0], [-9.567, 5.524, 0.0], [0.0, 0.0, 46.896]], "sites_fractional": [["Ga", 0.0056, 0.4987, 0.5967], ["Ga", 0.1685, 0.8357, 0.5953], ["Ga", 0.9987, 0.001, 0.597], ["Ga", 0.1882, 0.3387, 0.598], ["Ga", 0.3391, 0.6758, 0.5969], ["Ga", 0.3356, 0.1851, 0.6036], ["Ga", 0.4813, 0.4854, 0.5987], ["Ga", 0.668, 0.8341, 0.5986], ["Ga", 0.5005, 0.0048, 0.5976], ["Ga", 0.6687, 0.3349, 0.5967], ["Ga", 0.835, 0.6593, 0.6006], ["Ga", 0.8376, 0.1691, 0.5977], ["N", 0.1695, 0.6684, 0.5838], ["N", 0.3355, 0.0064, 0.5851], ["N", 0.1658, 0.162, 0.5843], ["N", 0.3359, 0.5135, 0.5821], ["N", 0.5067, 0.8416, 0.5841], ["N", 0.503, 0.3329, 0.5839], ["N", 0.6631, 0.66, 0.5886], ["N", 0.8315, 0.9993, 0.584], ["N", 0.6706, 0.1675, 0.5843], ["N", 0.8381, 0.4993, 0.5839], ["N", 0.9959, 0.8308, 0.5855], ["N", 0.0104, 0.3318, 0.5857], ["Ga", 0.1675, 0.6666, 0.5425], ["Ga", 0.3346, 0.0027, 0.5437], ["Ga", 0.1677, 0.166, 0.5432], ["Ga", 0.3336, 0.5017, 0.5419], ["Ga", 0.5011, 0.8348, 0.5428], ["Ga", 0.4992, 0.3321, 0.5431], ["Ga", 0.6657, 0.6648, 0.5445], ["Ga", 0.8328, 0.0, 0.5428], ["Ga", 0.6668, 0.1664, 0.5429], ["Ga", 0.8337, 0.5001, 0.5428], ["Ga", 0.9987, 0.8327, 0.5432], ["Ga", 0.0021, 0.3327, 0.5434], ["N", 0.0, 0.5, 0.5293], ["N", 0.1667, 0.8333, 0.5293], ["N", 0.0, 0.0, 0.5293], ["N", 0.1667, 0.3333, 0.5293], ["N", 0.3333, 0.6667, 0.5293], ["N", 0.3333, 0.1667, 0.5293], ["N", 0.5, 0.5, 0.5293], ["N", 0.6667, 0.8333, 0.5293], ["N", 0.5, 0.0, 0.5293], ["N", 0.6667, 0.3333, 0.5293], ["N", 0.8333, 0.6667, 0.5293], ["N", 0.8333, 0.1667, 0.5293], ["Ga", 0.0, 0.5, 0.4875], ["Ga", 0.1667, 0.8333, 0.4875], ["Ga", 0.0, 0.0, 0.4875], ["Ga", 0.1667, 0.3333, 0.4875], ["Ga", 0.3333, 0.6667, 0.4875], ["Ga", 0.3333, 0.1667, 0.4875], ["Ga", 0.5, 0.5, 0.4875], ["Ga", 0.6667, 0.8333, 0.4875], ["Ga", 0.5, 0.0, 0.4875], ["Ga", 0.6667, 0.3333, 0.4875], ["Ga", 0.8333, 0.6667, 0.4875], ["Ga", 0.8333, 0.1667, 0.4875], ["N", 0.1667, 0.6667, 0.4739], ["N", 0.3333, 1.0, 0.4739], ["N", 0.1667, 0.1667, 0.4739], ["N", 0.3333, 0.5, 0.4739], ["N", 0.5, 0.8333, 0.4739], ["N", 0.5, 0.3333, 0.4739], ["N", 0.6667, 0.6667, 0.4739], ["N", 0.8333, 1.0, 0.4739], ["N", 0.6667, 0.1667, 0.4739], ["N", 0.8333, 0.5, 0.4739], ["N", 0.0, 0.8333, 0.4739], ["N", 1.0, 0.3333, 0.4739], ["Ga", 0.1667, 0.6667, 0.4322], ["Ga", 0.3333, 1.0, 0.4322], ["Ga", 0.1667, 0.1667, 0.4322], ["Ga", 0.3333, 0.5, 0.4322], ["Ga", 0.5, 0.8333, 0.4322], ["Ga", 0.5, 0.3333, 0.4322], ["Ga", 0.6667, 0.6667, 0.4322], ["Ga", 0.8333, 1.0, 0.4322], ["Ga", 0.6667, 0.1667, 0.4322], ["Ga", 0.8333, 0.5, 0.4322], ["Ga", 0.0, 0.8333, 0.4322], ["Ga", 1.0, 0.3333, 0.4322], ["N", 0.0, 0.5, 0.4185], ["N", 0.1667, 0.8333, 0.4185], ["N", 0.0, 0.0, 0.4185], ["N", 0.1667, 0.3333, 0.4185], ["N", 0.3333, 0.6667, 0.4185], ["N", 0.3333, 0.1667, 0.4185], ["N", 0.5, 0.5, 0.4185], ["N", 0.6667, 0.8333, 0.4185], ["N", 0.5, 0.0, 0.4185], ["N", 0.6667, 0.3333, 0.4185], ["N", 0.8333, 0.6667, 0.4185], ["N", 0.8333, 0.1667, 0.4185], ["Ga", 0.0, 0.5, 0.3768], ["Ga", 0.1667, 0.8333, 0.3768], ["Ga", 0.0, 0.0, 0.3768], ["Ga", 0.1667, 0.3333, 0.3768], ["Ga", 0.3333, 0.6667, 0.3768], ["Ga", 0.3333, 0.1667, 0.3768], ["Ga", 0.5, 0.5, 0.3768], ["Ga", 0.6667, 0.8333, 0.3768], ["Ga", 0.5, 0.0, 0.3768], ["Ga", 0.6667, 0.3333, 0.3768], ["Ga", 0.8333, 0.6667, 0.3768], ["Ga", 0.8333, 0.1667, 0.3768], ["N", 0.1667, 0.6667, 0.3631], ["N", 0.3333, 1.0, 0.3631], ["N", 0.1667, 0.1667, 0.3631], ["N", 0.3333, 0.5, 0.3631], ["N", 0.5, 0.8333, 0.3631], ["N", 0.5, 0.3333, 0.3631], ["N", 0.6667, 0.6667, 0.3631], ["N", 0.8333, 1.0, 0.3631], ["N", 0.6667, 0.1667, 0.3631], ["N", 0.8333, 0.5, 0.3631], ["N", 0.0, 0.8333, 0.3631], ["N", 1.0, 0.3333, 0.3631], ["H", 0.3333, 1.0, 0.3414], ["H", 0.1667, 0.1667, 0.3414], ["H", 0.3333, 0.5, 0.3414], ["H", 0.5, 0.8333, 0.3414], ["H", 0.6667, 0.6667, 0.3414], ["H", 0.6667, 0.1667, 0.3414], ["H", 0.8333, 0.5, 0.3414], ["H", 0.0, 0.8333, 0.3414], ["H", 1.0, 0.3333, 0.3414], ["Ga", 0.0002, 0.502, 0.9995], ["Ga", 0.1631, 0.8322, 0.0025], ["Ga", 0.9991, 0.0035, 0.9994], ["Ga", 0.1728, 0.3365, 0.9985], ["Ga", 0.3252, 0.6624, 0.0015], ["Ga", 0.3305, 0.1604, 0.0018], ["Ga", 0.4991, 0.5014, 0.0013], ["Ga", 0.6674, 0.8324, 0.0003], ["Ga", 0.4958, 0.9969, 0.0001], ["Ga", 0.6631, 0.3313, 0.0015], ["Ga", 0.8314, 0.6688, 0.0002], ["Ga", 0.8327, 0.1638, 0.998], ["N", 0.1609, 0.6656, 0.0153], ["N", 0.3319, 0.997, 0.0156], ["N", 0.1666, 0.1681, 0.0138], ["N", 0.3325, 0.5002, 0.0145], ["N", 0.4972, 0.8296, 0.0127], ["N", 0.4963, 0.3314, 0.0136], ["N", 0.6661, 0.6667, 0.0143], ["N", 0.8331, 0.0007, 0.014], ["N", 0.6657, 0.1645, 0.0127], ["N", 0.8318, 0.4999, 0.0139], ["N", 0.9966, 0.836, 0.0135], ["N", 0.0016, 0.3335, 0.0112], ["Ga", 0.1655, 0.6662, 0.0561], ["Ga", 0.3335, 0.9997, 0.0563], ["Ga", 0.1662, 0.167, 0.0552], ["Ga", 0.3327, 0.4995, 0.0556], ["Ga", 0.4998, 0.8328, 0.055], ["Ga", 0.4994, 0.3331, 0.0555], ["Ga", 0.6671, 0.6671, 0.0556], ["Ga", 0.8338, 0.0005, 0.0552], ["Ga", 0.667, 0.1661, 0.0549], ["Ga", 0.8337, 0.5006, 0.0553], ["Ga", 0.9991, 0.8341, 0.0553], ["Ga", 0.0005, 0.3332, 0.0542], ["N", 0.0, 0.5, 0.069], ["N", 0.1667, 0.8333, 0.069], ["N", 0.0, 0.0, 0.069], ["N", 0.1667, 0.3333, 0.069], ["N", 0.3333, 0.6667, 0.069], ["N", 0.3333, 0.1667, 0.069], ["N", 0.5, 0.5, 0.069], ["N", 0.6667, 0.8333, 0.069], ["N", 0.5, 0.0, 0.069], ["N", 0.6667, 0.3333, 0.069], ["N", 0.8333, 0.6667, 0.069], ["N", 0.8333, 0.1667, 0.069], ["Ga", 0.0, 0.5, 0.1108], ["Ga", 0.1667, 0.8333, 0.1108], ["Ga", 0.0, 0.0, 0.1108], ["Ga", 0.1667, 0.3333, 0.1108], ["Ga", 0.3333, 0.6667, 0.1108], ["Ga", 0.3333, 0.1667, 0.1108], ["Ga", 0.5, 0.5, 0.1108], ["Ga", 0.6667, 0.8333, 0.1108], ["Ga", 0.5, 0.0, 0.1108], ["Ga", 0.6667, 0.3333, 0.1108], ["Ga", 0.8333, 0.6667, 0.1108], ["Ga", 0.8333, 0.1667, 0.1108], ["N", 0.1667, 0.6667, 0.1244], ["N", 0.3333, 1.0, 0.1244], ["N", 0.1667, 0.1667, 0.1244], ["N", 0.3333, 0.5, 0.1244], ["N", 0.5, 0.8333, 0.1244], ["N", 0.5, 0.3333, 0.1244], ["N", 0.6667, 0.6667, 0.1244], ["N", 0.8333, 1.0, 0.1244], ["N", 0.6667, 0.1667, 0.1244], ["N", 0.8333, 0.5, 0.1244], ["N", 0.0, 0.8333, 0.1244], ["N", 1.0, 0.3333, 0.1244], ["Ga", 0.1667, 0.6667, 0.1661], ["Ga", 0.3333, 1.0, 0.1661], ["Ga", 0.1667, 0.1667, 0.1661], ["Ga", 0.3333, 0.5, 0.1661], ["Ga", 0.5, 0.8333, 0.1661], ["Ga", 0.5, 0.3333, 0.1661], ["Ga", 0.6667, 0.6667, 0.1661], ["Ga", 0.8333, 1.0, 0.1661], ["Ga", 0.6667, 0.1667, 0.1661], ["Ga", 0.8333, 0.5, 0.1661], ["Ga", 0.0, 0.8333, 0.1661], ["Ga", 1.0, 0.3333, 0.1661], ["N", 0.0, 0.5, 0.1798], ["N", 0.1667, 0.8333, 0.1798], ["N", 0.0, 0.0, 0.1798], ["N", 0.1667, 0.3333, 0.1798], ["N", 0.3333, 0.6667, 0.1798], ["N", 0.3333, 0.1667, 0.1798], ["N", 0.5, 0.5, 0.1798], ["N", 0.6667, 0.8333, 0.1798], ["N", 0.5, 0.0, 0.1798], ["N", 0.6667, 0.3333, 0.1798], ["N", 0.8333, 0.6667, 0.1798], ["N", 0.8333, 0.1667, 0.1798], ["Ga", 0.0, 0.5, 0.2215], ["Ga", 0.1667, 0.8333, 0.2215], ["Ga", 0.0, 0.0, 0.2215], ["Ga", 0.1667, 0.3333, 0.2215], ["Ga", 0.3333, 0.6667, 0.2215], ["Ga", 0.3333, 0.1667, 0.2215], ["Ga", 0.5, 0.5, 0.2215], ["Ga", 0.6667, 0.8333, 0.2215], ["Ga", 0.5, 0.0, 0.2215], ["Ga", 0.6667, 0.3333, 0.2215], ["Ga", 0.8333, 0.6667, 0.2215], ["Ga", 0.8333, 0.1667, 0.2215], ["N", 0.1667, 0.6667, 0.2352], ["N", 0.3333, 1.0, 0.2352], ["N", 0.1667, 0.1667, 0.2352], ["N", 0.3333, 0.5, 0.2352], ["N", 0.5, 0.8333, 0.2352], ["N", 0.5, 0.3333, 0.2352], ["N", 0.6667, 0.6667, 0.2352], ["N", 0.8333, 1.0, 0.2352], ["N", 0.6667, 0.1667, 0.2352], ["N", 0.8333, 0.5, 0.2352], ["N", 0.0, 0.8333, 0.2352], ["N", 1.0, 0.3333, 0.2352], ["H", 0.3333, 1.0, 0.2569], ["H", 0.1667, 0.1667, 0.2569], ["H", 0.3333, 0.5, 0.2569], ["H", 0.5, 0.8333, 0.2569], ["H", 0.6667, 0.6667, 0.2569], ["H", 0.6667, 0.1667, 0.2569], ["H", 0.8333, 0.5, 0.2569], ["H", 0.0, 0.8333, 0.2569], ["H", 1.0, 0.3333, 0.2569], ["O", 0.7644, 0.883, 0.8248], ["Ta", 0.3365, 0.4715, 0.8494], ["O", 0.5786, 0.1896, 0.6983], ["O", 0.9436, 0.4964, 0.8524], ["O", 0.5891, 0.3349, 0.8072], ["O", 0.874, 0.6989, 0.8077], ["O", 0.9996, 0.0559, 0.8513], ["O", 0.0056, 0.487, 0.6355], ["O", 0.3547, 0.8154, 0.7972], ["O", 0.7413, 0.1016, 0.8125], ["O", 0.483, 0.3133, 0.8596], ["Ta", 0.1825, 0.7376, 0.7773], ["O", 0.1257, 0.9277, 0.6824], ["O", 0.5979, 0.9173, 0.917], ["O", 0.3335, 0.3549, 0.6232], ["Ta", 0.8032, 0.6236, 0.7656], ["O", 0.8597, 0.6316, 0.6391], ["O", 0.0917, 0.9662, 0.7337], ["O", 0.6564, 0.3186, 0.6352], ["Ta", 0.6678, 0.2147, 0.7981], ["O", 0.1895, 0.0082, 0.9154], ["O", 0.678, 0.0108, 0.6797], ["O", 0.2568, 0.7404, 0.7396], ["Ta", 0.3015, 0.9529, 0.9402], ["O", 0.6792, 0.8648, 0.6389], ["O", 0.8485, 0.3824, 0.8016], ["Hf", 0.7259, 0.3052, 0.7251], ["Ta", 0.9586, 0.8385, 0.7071], ["O", 0.831, 0.7626, 0.7406], ["O", 0.8238, 0.1376, 0.9592], ["Ta", 0.2735, 0.9504, 0.6602], ["O", 0.1254, 0.7413, 0.824], ["Ta", 0.5905, 0.041, 0.8899], ["Ta", 0.0253, 0.4189, 0.8166], ["O", 0.2025, 0.4761, 0.7139], ["Ta", 0.7784, 0.9847, 0.9345], ["O", 0.4544, 0.9788, 0.962], ["O", 0.482, 0.0853, 0.8143], ["O", 0.015, 0.0395, 0.96], ["Ta", 0.4023, 0.2201, 0.8226], ["O", 0.16, 0.8284, 0.9634], ["Ta", 0.2737, 0.6711, 0.7045], ["O", 0.6655, 0.3488, 0.9617], ["Ta", 0.6935, 0.6939, 0.823], ["O", 0.7162, 0.4609, 0.7434], ["O", 0.644, 0.6191, 0.7858], ["Ta", 0.9089, 0.0912, 0.8216], ["O", 0.1944, 0.5096, 0.8424], ["O", 0.3907, 0.2903, 0.9214], ["O", 0.3156, 0.1874, 0.7845], ["Hf", 0.334, 0.9043, 0.832], ["O", 0.8469, 0.8912, 0.6875], ["O", 0.9748, 0.0219, 0.6355], ["O", 0.7559, 0.6246, 0.8537], ["O", 0.8265, 0.3779, 0.6833], ["Ta", 0.9479, 0.6672, 0.8441], ["Hf", 0.0339, 0.9821, 0.8866], ["O", 0.3416, 0.4366, 0.8869], ["O", 0.8635, 0.9135, 0.9088], ["Ta", 0.9356, 0.5528, 0.6636], ["O", 0.3031, 0.1143, 0.9631], ["O", 0.6733, 0.2254, 0.8714], ["O", 0.9914, 0.1818, 0.6873], ["O", 0.8223, 0.1653, 0.638], ["O", 0.5074, 0.6227, 0.8378], ["O", 0.3286, 0.1118, 0.6403], ["Ta", 0.8105, 0.4985, 0.944], ["O", 0.1735, 0.814, 0.6345], ["O", 0.1783, 0.9111, 0.7806], ["O", 0.2952, 0.3188, 0.8271], ["Ta", 0.2257, 0.613, 0.9271], ["O", 0.8237, 0.6565, 0.9606], ["O", 0.1226, 0.631, 0.6818], ["O", 0.3947, 0.6257, 0.9197], ["O", 0.4814, 0.1015, 0.9099], ["Hf", 0.5668, 0.3119, 0.8948], ["O", 0.7927, 0.4237, 0.906], ["O", 0.2431, 0.6072, 0.9659], ["O", 0.6444, 0.1822, 0.7598], ["Hf", 0.8986, 0.333, 0.884], ["O", 0.501, 0.0011, 0.6397], ["Ta", 0.1801, 0.1678, 0.9395], ["O", 0.6238, 0.514, 0.9109], ["O", 0.2124, 0.3308, 0.9594], ["O", 0.4545, 0.7067, 0.6919], ["O", 0.1312, 0.5473, 0.788], ["O", 0.9854, 0.6503, 0.7643], ["Ta", 0.5143, 0.8405, 0.6613], ["O", 0.3648, 0.8676, 0.6837], ["O", 0.0222, 0.7994, 0.8724], ["O", 0.0264, 0.2673, 0.8], ["Ta", 0.4549, 0.4853, 0.9248], ["O", 0.6992, 0.8475, 0.9619], ["O", 0.2656, 0.7917, 0.9156], ["Ta", 0.8571, 0.0341, 0.6616], ["O", 0.3901, 0.7109, 0.6353], ["O", 0.9417, 0.2596, 0.8486], ["Hf", 0.6656, 0.1906, 0.6612], ["O", 0.0958, 0.1737, 0.906], ["O", 0.0752, 0.466, 0.9068], ["Ta", 0.1407, 0.0579, 0.7695], ["O", 0.4987, 0.5179, 0.9628], ["O", 0.4696, 0.9178, 0.8623], ["O", 0.9907, 0.0233, 0.7926], ["O", 0.7994, 0.1366, 0.9011], ["O", 0.9049, 0.2956, 0.7334], ["O", 0.9172, 0.6608, 0.6968], ["Ta", 0.0582, 0.2903, 0.7205], ["O", 0.1188, 0.207, 0.746], ["O", 0.2746, 0.0463, 0.8414], ["O", 0.9642, 0.5008, 0.96]]}, "definitions": "The barrier for holes is the channel's valence edge less the insulator's, and that for electrons is the insulator's conduction edge less the channel's. By our own rule, the glass's valence edge passes over one filled level for every 20 anions, which in oxides usually puts it 0.2 to 0.7 eV under the highest, and with nitrogen can put it further. Its conduction edge passes over up to as many empty levels that are spread over fewer than ten atoms.", "run_times": ["r²SCAN and HSE06 on the channel's crystal (4 atoms): 11 s on 16 vCPUs (Intel Xeon).", "melt, quench and vibrations of the glass with PET-MAD, 6 runs (102 atoms): 1,448 to 2,273 s each on 4 vCPUs (AMD EPYC).", "r²SCAN relaxation of the glass in the DFT code, 6 runs (102 atoms): 154 to 651 s each on 16 vCPUs (AMD EPYC, Intel Xeon).", "levels of the glass in the DFT code, once with HSE06 and twice with dielectric-dependent PBE0, 6 runs (102 atoms): 283 to 591 s each on 16 vCPUs (AMD EPYC, Intel Xeon).", "melt and quench of the insulator on the channel with PET-MAD, 10 runs (279 atoms): 979 to 2,187 s each on 16 vCPUs (AMD EPYC, Intel Xeon).", "r²SCAN relaxation of the stack in the DFT code, 10 runs (369 atoms): 374 to 699 s each on 16 vCPUs (AMD EPYC)."]}